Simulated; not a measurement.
{"formula": "LaMgAu4Zn2", "space_group": "R-3m", "property": "Mössbauer parameters", "of": {"nucleus": "197Au"}, "method": {"name": "r²SCAN", "program": "dft", "known_error": "Those of linear gold(I) were 11 to 38% too small, and those of square-planar gold(III) up to 1.9 mm/s off, most of all where the measured one is near zero."}, "notes": ["Spin–orbit coupling is left out, which can move the gradients at and beside Au. In our tests it moved some heavy elements' by next to nothing, and Bi's in Bi₂Se₃ by over half.", "The line was fitted to shifts from −1.47 to +2.45 mm/s, so one outside that range may be further off."], "caution": "Some of these results are doubtful; see the notes after them.", "values": {"sites": {"Au1": {"isomer_shift_mm_per_s": null, "quadrupole_splitting_mm_per_s": 0.44, "Vzz_1e21_V_per_m2": 4.12, "asymmetry": 0, "Vzz_axis": "along c (towards a neighbouring Zn)"}, "Au2": {"isomer_shift_mm_per_s": null, "quadrupole_splitting_mm_per_s": 1.06, "Vzz_1e21_V_per_m2": 10.0, "asymmetry": 0, "Vzz_axis": "along c (towards a neighbouring Mg)"}}}, "structure": {"cell": {"a": 4.48, "c": 26.968}, "sites": [["La", "3a", 0, 0, 0], ["Mg", "3b", 0, 0, 0.5], ["Au", "6c", 0, 0, 0.1286], ["Au", "6c", 0, 0, 0.3993], ["Zn", "6c", 0, 0, 0.2373]], "relaxed_in": "r²SCAN", "starting_structure": "a calculated one from the Alexandria database"}, "ground_state": {"method": "r²SCAN", "program": "dft", "energy_above_hull_meV_per_atom": 60, "magnetic_order": "none"}, "notes_on_the_results": {"notes": ["The parameters are for atoms at rest. Velocities are for the γ ray of 77.3 keV. The splitting has the sign of eQVzz, for the ground level's tabulated quadrupole moment Q of +547 mb (Stone, IAEA, INDC(NDS)-0833, 2021). A site's number counts its element's sites in the structure's order.", "At Au1 the isomer shift comes out as +3.54 mm/s.", "At Au1, a coarser mesh of k-points changes the quadrupole splitting by 0.03 mm/s.", "At Au2 the isomer shift comes out as +5.88 mm/s.", "By Löwdin's projections in the DFT code, Au1's d orbitals hold 9.80 electrons, and dxy + dx²−y² − (dxz + dyz)/2 − dz² is −0.01, with z along the axis of Vzz; Au2's d orbitals hold 9.69 electrons, and dxy + dx²−y² − (dxz + dyz)/2 − dz² is −0.01, with z along the axis of Vzz. These counts move charge from anions to cations, so they compare only between sites with like neighbours, and to about 0.03 electron. A positive imbalance makes Vzz more positive, but uneven p orbitals, which aren't counted, often outweigh it.", "The isomer shift is against a source in Pt, from the density at the nucleus by a straight line that is fitted to the measured shifts of 12 sites. It misses those by nearly a fifth of their range, so the shift isn't given as a value."]}, "run_times": {"this_property": ["r²SCAN single point with electric field gradients (8 atoms, 2,700 k-points): 47 s on 4 vCPUs (Intel Xeon).", "r²SCAN single point with electric field gradients on a coarser k-mesh as a check (8 atoms, 1,372 k-points): 34 s on 4 vCPUs (Intel Xeon).", "r²SCAN single point (8 atoms, 722 k-points): 36 s on 4 vCPUs (AMD EPYC).", "Together these used 7.8 vCPU-minutes."]}}